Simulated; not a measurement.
{"formula": "InN", "space_group": "P6_3mc", "property": "band gap under pressure", "method": {"name": "r²SCAN, from cells of slightly less and more volume with the shape and atoms relaxed, at 0 K", "program": "dft", "known_error": "In our tests of r²SCAN on nine mostly stiff crystals without moments, the gap's dE/d ln V was on average 1.0 eV from the measured one and its dE/dP 7 meV per GPa, though a soft crystal's error per GPa can be many times that."}, "caution": "The crystal's structure or ground state is in some doubt; see the notes after the results.", "structure": {"cell": {"a": 3.548, "c": 5.722}, "sites": [["In", "2b", "1/3", "2/3", 0], ["N", "2b", "1/3", "2/3", 0.3794]], "relaxed_in": "r²SCAN", "starting_structure": "a measured one from the Crystallography Open Database"}, "values": {"gap_slope_with_pressure_meV_per_GPa": null, "gap_slope_with_log_volume_eV": null, "least_direct_gap_slope_with_log_volume_eV": null, "hydrostatic_bulk_modulus_GPa": 140}, "measured": ["The measured slope of the gap with pressure is 30 meV/GPa, by optical absorption (quoted by Kadir et al., arXiv:0705.2812, 2007).", "The measured bulk modulus is 125.5 GPa, by x-ray diffraction under pressure (Ueno et al., Physical Review B, 1994).", "Crystals usually soften as they warm, so a modulus that is measured at room temperature tends to lie below the true one at 0 K.", "Measured: bulk modulus 139 GPa (wurtzite, X-ray).", "Measured: bulk modulus 125.5 GPa (wurtzite, X-ray diffraction).", "Measured: bulk modulus 139 GPa (wurtzite, from measured elastic constants)."], "ground_state": {"method": "r²SCAN", "program": "dft", "energy_above_hull_meV_per_atom": 0, "band_gap_eV": 0.07, "magnetic_order": "none"}, "notes_on_the_results": {"notes": ["With 1% less and more volume (steps of 0.01 in ln V), and the shape and atoms relaxed, the pressure changes by +1.43 and −1.37 GPa, which is a bulk modulus of 140 GPa. Each 1% of volume changes a by 0.32% and c by 0.35%.", "The r²SCAN gap falls under 0.05 eV, which counts as none, when stretched, so no slope is given. From the squeezed cell to the stretched one, the conduction bands begin 0.093, 0.066 and 0.042 eV above the top of the valence bands.", "The remaining notes are on the crystal's structure and ground state.", "In r²SCAN, a gap as narrow as this crystal's is often half the real one, or less."]}, "run_times": {"this_property": ["r²SCAN relaxation in a fixed cell, 5 runs (4 atoms, 4,332 k-points): from 6 s (1 step) to 15 s (3 steps) on 16 vCPUs (Intel Xeon), summing to 53 s.", "r²SCAN single point with band energies, 2 runs (4 atoms, 847 k-points): 9 s (bands at 300 k-points) and 9 s (bands at 259 k-points) on 4 vCPUs (Intel Xeon).", "Together these used 15 vCPU-minutes."]}}